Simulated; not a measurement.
{"formula": "Ga3AlN4", "space_group": "P-43m", "property": "point defect", "of": {"defect": "interstitial H"}, "method": {"name": "HSE06 supercell at one k-point, with the atoms held where r²SCAN left them after a search in PBEsol, and corrected for its size", "program": "VASP 6.6.1, with our DFT code for the band gap and the permittivities, and pydefect 0.10.1 for the correction", "known_error": "Hydrogen's levels were 0.09 eV from measured ones on average in eight semiconductors, though in wide gaps it came out deep where a shallow state is also seen."}, "notes": ["Charges from +1 to −1 were calculated, in a supercell of 72 atoms whose images lie 10.0 Å apart. There, at one mean-value k-point, away from Γ, VASP relaxed ten defect structures with PBEsol, and then, with r²SCAN, the best at each charge that the defect held. A relaxation stops, often at its first step in the second functional, once it is predicted to gain under 4 meV more in the first or 8 meV in the second, and that gain is counted. One that runs out of steps may have up to 50 meV left. The size correction (after Kumagai and Oba) uses a static permittivity of 9.4.", "Only its likeliest places were calculated, so a lower one may have been missed. Only the nearest neighbours are listed, so longer bonds may be left out.", "The remaining notes are on the crystal's structure and ground state.", "The gap in r²SCAN is typically 20 to 30% too narrow, by our tests."], "caution": "Some of these results are doubtful; see the notes after them.", "values": {"host_band_gap_eV": 3.63, "stable_charges": [1, -1], "transition_levels": [{"charges": "+1/-1", "above_valence_band_eV": 2.87, "below_conduction_band_eV": 0.76}]}, "structure": {"cell": {"a": 4.466}, "sites": [["Ga", "3c", 0, 0.5, 0.5], ["Al", "1a", 0, 0, 0], ["N", "4e", 0.2447, 0.2447, 0.2447]], "relaxed_in": "r²SCAN", "starting_structure": "a calculated one from the Open Quantum Materials Database"}, "ground_state": {"method": "r²SCAN", "program": "our DFT code", "energy_above_hull_meV_per_atom": 12, "magnetic_order": "none"}, "notes_on_the_results": {"notes": ["VASP then ran HSE06 on three of the defect's structures and on the perfect cell, with the atoms held. Those are the states that were stable in r²SCAN or might become so, and the hybrid hasn't tested any other charge. The valence-band top is the perfect cell's highest level, moved by r²SCAN's step from its k-point to the true top, and the gap of 3.6 eV is HSE06's by our DFT code.", "As the Fermi level rises through the gap, the defect's charge goes from +1 to −1. (+1/−1) lies 2.87 eV above the valence-band top and 0.76 eV below the conduction-band bottom. It takes more than one electron at once (negative U), and there the charge 0 lies 0.73 eV higher by a hydrogen-like estimate.", "Counting from the valence-band top, the study from r²SCAN's energies, in the same gap, has (+1/−1) at 2.80 eV.", "At a charge of +1, it has 1 N at 1.05 Å. At a charge of −1, it has 1 Al at 1.78 Å and 3 Ga at 1.86 Å.", "HSE06 often makes so wide a gap too narrow, by a few tenths of an eV or, in the widest, by over 2 eV, so levels may lie further from one edge or both than is given, and one just inside the true gap may be missed.", "The remaining notes are on the crystal's structure and ground state.", "Another structure of this formula, one from the Materials Project in space group Pm, lies 8 meV per atom below the crystal."]}, "run_times": {"this_property": ["Our DFT code, r²SCAN single point (8 atoms, 5×5×5 k-mesh): 5 s on 4 vCPUs (AMD EPYC).", "Our DFT code, HSE06 single point (8 atoms, 5×5×5 k-mesh): 6 s on 16 vCPUs (AMD EPYC).", "Our DFT code, r²SCAN single point with band energies (8 atoms, 256 k-points, bands at 4 k-points): 6 s on 4 vCPUs (AMD EPYC).", "Our DFT code, r²SCAN DFPT Γ-point phonons, permittivity and Born charges with their ground state (8 atoms, 256 k-points, further k-points of its own for the field's response): 11 s on 16 vCPUs (AMD EPYC).", "pydefect, finite-size charge corrections, 12 runs: 2 s each on 4 vCPUs (AMD EPYC), summing to 24 s.", "Its runs, timed or not, include those on the perfect crystal, and the semilocal search for the defect's structures."]}}